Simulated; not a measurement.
{"formula": "MgSb2F8", "space_group": "C2/m", "property": "electric field gradients and quadrupole couplings", "method": {"name": "r²SCAN+rVV10", "program": "dft", "known_error": "In our tests on 74 crystals, 83 quadrupole couplings of various elements lay typically 10% from the measured ones, and within 25% four times in five, though small ones can be far off."}, "notes": ["The gradients are for atoms at rest. Vzz is the tensor's principal value of largest size. A coupling is the size of eQVzz/h, for the isotope's tabulated quadrupole moment Q (Stone, IAEA, INDC(NDS)-0833, 2021). A site's number counts its element's sites in the structure's order.", "Spin–orbit coupling is left out, which can move the gradients at and beside Sb. In our tests it moved some heavy elements' by next to nothing, and Bi's in Bi₂Se₃ by over half.", "The remaining notes are on the crystal's structure and ground state.", "The gap of a halide in r²SCAN+rVV10 is typically 25 to 35% too narrow, by our tests."], "caution": "Some of these results are doubtful; see the notes after them.", "values": {"sites": {"Mg": {"Vzz_1e21_V_per_m2": -2.48, "asymmetry": 0.69, "isotope": "25Mg", "quadrupole_coupling_size_MHz": 11.9, "highest_NQR_line_MHz": 3.32}, "Sb": {"Vzz_1e21_V_per_m2": 25.3, "asymmetry": 0.78, "Vzz_axis": "along b", "isotope": "121Sb", "quadrupole_coupling_size_MHz": 332, "highest_NQR_line_MHz": 91.1}, "F1": {"Vzz_1e21_V_per_m2": 9.95, "asymmetry": 0.34}, "F2": {"Vzz_1e21_V_per_m2": 9.06, "asymmetry": 0.26}, "F3": {"Vzz_1e21_V_per_m2": 8.79, "asymmetry": 0.97}}}, "structure": {"cell": {"a": 9.532, "b": 7.482, "c": 4.726, "beta": 108.58}, "sites": [["Mg", "2a", 0, 0, 0], ["Sb", "4i", 0.3019, 0, 0.5841], ["F", "4i", 0.1209, 0, 0.7491], ["F", "4i", 0.3842, 0, 0.2379], ["F", "8j", 0.1495, 0.1682, 0.2886]], "relaxed_in": "r²SCAN+rVV10", "starting_structure": "a calculated one from the Alexandria database"}, "ground_state": {"method": "r²SCAN+rVV10", "program": "dft", "energy_above_hull_meV_per_atom": 90, "magnetic_order": "none"}, "notes_on_the_results": {"notes": ["By Löwdin's projections, Sb's p orbital along the axis of Vzz holds 0.39 electrons, and the two across it 0.51 each on average. These counts move charge from anions to cations, so they compare only between sites with like neighbours, and to about 0.03 electron. In our tests an imbalance of under 0.2 electron followed the gradient poorly.", "Where the asymmetry is near 1, Vzz's sign and axis say little."]}, "run_times": {"this_property": ["r²SCAN+rVV10 single point with electric field gradients (11 atoms, 252 k-points): 7 s on 16 vCPUs (AMD EPYC).", "r²SCAN+rVV10 single point (11 atoms, 252 k-points): 8 s on 16 vCPUs (AMD EPYC).", "Together these used 4.0 vCPU-minutes."]}}